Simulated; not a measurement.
{"material": "amorphous Lu₀.₇Y₀.₃O₁.₅ on GaN", "family": "amorphous insulators on GaN and silicon carbide", "design": {"channel": "GaN", "host": "Lu", "guest": "Y", "share": 0.3, "nitrogen": 0}, "what": "one periodic stack of amorphous Lu₀.₇Y₀.₃O₁.₅ and GaN(0001), with two interfaces", "formula": "Ga120Lu28Y12H18N120O69", "method": "Quenched from the melt with the learned potential PET-MAD, and partly relaxed in r²SCAN with the channel's inner planes held. The barriers use this stack's line-up, HSE06 edges for the channel, and dielectric-dependent PBE0 edges for the vibrating glass. The channel is two mirrored halves, whose backs are capped with hydrogen and face each other across a gap.", "check_against_measurements": {"summary": "Barriers for holes were compared with 18 photoemission values from three groups, mostly of simple oxides on GaN. A change of insulator within one group's values was 0.63 eV off, against 1.03 eV for predicting no change, but among the metal oxides alone it was hardly better than predicting no change. Barriers for electrons failed the same check (1.6 eV off, no better than no change), and oxynitrides, the interface's own dipole and the other properties are unchecked.", "properties": {"barrier for holes": {"bar": "missed, with an error in a change of 0.63 eV, where 0.5 was allowed and predicting no change gives 1.03", "least_change_taken_as_resolved": "0.65 eV"}}, "failed": {"barrier for electrons": "an error in a change of 1.63 eV, against a bar of 0.50 and 1.60 for predicting no change"}}, "known_limit": "Against 12 measured cases on GaN and SiC, ten of this method's conduction edges were within about 0.8 eV, as often high as low. MgO's was about 3 eV too low, and that of an oxide of Al and Ti 1.5 eV too high. So a change in the barrier for electrons between insulators was no better than predicting none.", "caveats": ["By our own rule, a cell is partly crystallised if its cations' strongest Bragg peak is over half a perfect crystal's. Glassy ones have 0.15 to 0.4 of it, and some lie between.", "The hybrid's gaps of these glasses can miss those of real films by about 2 eV either way. Silica's is 9.9 eV against a measured 8.9 (Afanas'ev and Stesmans, 2000), and MgO's barriers on GaN are 2.3 eV for holes and 0.1 for electrons, against a measured 1.2 and 2.8 (Supardan and colleagues, 2019)."], "quench_ps": 13.8, "partly_crystallised": false, "strongest_bragg_peak_of_the_cations": 0.275, "barriers_ev": {"electrons": 1.361, "holes": 1.238}, "r2scan_gap_at_one_k_point_ev": 2.425, "largest_force_left_ev_angstrom": 0.45, "structure_from_learned_potential": {"lattice_angstrom": [[9.567, 5.524, 0.0], [-9.567, 5.524, 0.0], [0.0, 0.0, 45.5]], "sites_fractional": [["Ga", 0.9993, 0.5043, 0.616], ["Ga", 0.1633, 0.8337, 0.6176], ["Ga", 0.999, 0.0002, 0.615], ["Ga", 0.1654, 0.3353, 0.6161], ["Ga", 0.3321, 0.6663, 0.6171], ["Ga", 0.3319, 0.1679, 0.6162], ["Ga", 0.4983, 0.5006, 0.6167], ["Ga", 0.6655, 0.8338, 0.6169], ["Ga", 0.4975, 0.001, 0.616], ["Ga", 0.6643, 0.3324, 0.6169], ["Ga", 0.833, 0.6688, 0.6168], ["Ga", 0.8319, 0.1695, 0.6144], ["N", 0.1671, 0.669, 0.6026], ["N", 0.3301, 0.9998, 0.6029], ["N", 0.1658, 0.1687, 0.6022], ["N", 0.332, 0.5004, 0.6026], ["N", 0.4993, 0.8344, 0.6028], ["N", 0.4982, 0.3339, 0.6024], ["N", 0.6665, 0.6683, 0.6027], ["N", 0.8316, 0.0008, 0.6023], ["N", 0.6629, 0.1668, 0.6019], ["N", 0.8306, 0.5007, 0.6028], ["N", 0.9987, 0.8328, 0.6022], ["N", 0.0001, 0.3373, 0.6021], ["Ga", 0.1671, 0.6672, 0.5598], ["Ga", 0.3326, 0.9997, 0.5598], ["Ga", 0.1669, 0.1672, 0.5594], ["Ga", 0.3334, 0.5002, 0.5597], ["Ga", 0.5, 0.8334, 0.5598], ["Ga", 0.4999, 0.3335, 0.5597], ["Ga", 0.6668, 0.6669, 0.5598], ["Ga", 0.8328, 0.9996, 0.5594], ["Ga", 0.6658, 0.1668, 0.5592], ["Ga", 0.8328, 0.5, 0.5598], ["Ga", 0.0001, 0.8328, 0.5595], ["Ga", 0.0005, 0.3343, 0.5593], ["N", 0.0, 0.5, 0.5455], ["N", 0.1667, 0.8333, 0.5455], ["N", 0.0, 0.0, 0.5455], ["N", 0.1667, 0.3333, 0.5455], ["N", 0.3333, 0.6667, 0.5455], ["N", 0.3333, 0.1667, 0.5455], ["N", 0.5, 0.5, 0.5455], ["N", 0.6667, 0.8333, 0.5455], ["N", 0.5, 0.0, 0.5455], ["N", 0.6667, 0.3333, 0.5455], ["N", 0.8333, 0.6667, 0.5455], ["N", 0.8333, 0.1667, 0.5455], ["Ga", 0.0, 0.5, 0.5025], ["Ga", 0.1667, 0.8333, 0.5025], ["Ga", 0.0, 0.0, 0.5025], ["Ga", 0.1667, 0.3333, 0.5025], ["Ga", 0.3333, 0.6667, 0.5025], ["Ga", 0.3333, 0.1667, 0.5025], ["Ga", 0.5, 0.5, 0.5025], ["Ga", 0.6667, 0.8333, 0.5025], ["Ga", 0.5, 0.0, 0.5025], ["Ga", 0.6667, 0.3333, 0.5025], ["Ga", 0.8333, 0.6667, 0.5025], ["Ga", 0.8333, 0.1667, 0.5025], ["N", 0.1667, 0.6667, 0.4884], ["N", 0.3333, 1.0, 0.4884], ["N", 0.1667, 0.1667, 0.4884], ["N", 0.3333, 0.5, 0.4884], ["N", 0.5, 0.8333, 0.4884], ["N", 0.5, 0.3333, 0.4884], ["N", 0.6667, 0.6667, 0.4884], ["N", 0.8333, 1.0, 0.4884], ["N", 0.6667, 0.1667, 0.4884], ["N", 0.8333, 0.5, 0.4884], ["N", 0.0, 0.8333, 0.4884], ["N", 1.0, 0.3333, 0.4884], ["Ga", 0.1667, 0.6667, 0.4454], ["Ga", 0.3333, 1.0, 0.4454], ["Ga", 0.1667, 0.1667, 0.4454], ["Ga", 0.3333, 0.5, 0.4454], ["Ga", 0.5, 0.8333, 0.4454], ["Ga", 0.5, 0.3333, 0.4454], ["Ga", 0.6667, 0.6667, 0.4454], ["Ga", 0.8333, 1.0, 0.4454], ["Ga", 0.6667, 0.1667, 0.4454], ["Ga", 0.8333, 0.5, 0.4454], ["Ga", 0.0, 0.8333, 0.4454], ["Ga", 1.0, 0.3333, 0.4454], ["N", 0.0, 0.5, 0.4313], ["N", 0.1667, 0.8333, 0.4313], ["N", 0.0, 0.0, 0.4313], ["N", 0.1667, 0.3333, 0.4313], ["N", 0.3333, 0.6667, 0.4313], ["N", 0.3333, 0.1667, 0.4313], ["N", 0.5, 0.5, 0.4313], ["N", 0.6667, 0.8333, 0.4313], ["N", 0.5, 0.0, 0.4313], ["N", 0.6667, 0.3333, 0.4313], ["N", 0.8333, 0.6667, 0.4313], ["N", 0.8333, 0.1667, 0.4313], ["Ga", 0.0, 0.5, 0.3883], ["Ga", 0.1667, 0.8333, 0.3883], ["Ga", 0.0, 0.0, 0.3883], ["Ga", 0.1667, 0.3333, 0.3883], ["Ga", 0.3333, 0.6667, 0.3883], ["Ga", 0.3333, 0.1667, 0.3883], ["Ga", 0.5, 0.5, 0.3883], ["Ga", 0.6667, 0.8333, 0.3883], ["Ga", 0.5, 0.0, 0.3883], ["Ga", 0.6667, 0.3333, 0.3883], ["Ga", 0.8333, 0.6667, 0.3883], ["Ga", 0.8333, 0.1667, 0.3883], ["N", 0.1667, 0.6667, 0.3743], ["N", 0.3333, 1.0, 0.3743], ["N", 0.1667, 0.1667, 0.3743], ["N", 0.3333, 0.5, 0.3743], ["N", 0.5, 0.8333, 0.3743], ["N", 0.5, 0.3333, 0.3743], ["N", 0.6667, 0.6667, 0.3743], ["N", 0.8333, 1.0, 0.3743], ["N", 0.6667, 0.1667, 0.3743], ["N", 0.8333, 0.5, 0.3743], ["N", 0.0, 0.8333, 0.3743], ["N", 1.0, 0.3333, 0.3743], ["H", 0.3333, 1.0, 0.3518], ["H", 0.1667, 0.1667, 0.3518], ["H", 0.3333, 0.5, 0.3518], ["H", 0.5, 0.8333, 0.3518], ["H", 0.6667, 0.6667, 0.3518], ["H", 0.6667, 0.1667, 0.3518], ["H", 0.8333, 0.5, 0.3518], ["H", 0.0, 0.8333, 0.3518], ["H", 1.0, 0.3333, 0.3518], ["Ga", 0.0003, 0.5003, 0.0003], ["Ga", 0.1754, 0.8359, 0.0003], ["Ga", 0.0028, 0.9986, 0.0094], ["Ga", 0.166, 0.3295, 0.9987], ["Ga", 0.3318, 0.663, 0.9975], ["Ga", 0.3387, 0.1665, 1.0], ["Ga", 0.498, 0.4973, 0.0007], ["Ga", 0.6705, 0.8309, 0.9963], ["Ga", 0.5047, 0.9999, 0.9969], ["Ga", 0.6683, 0.3355, 0.0018], ["Ga", 0.837, 0.6682, 0.0006], ["Ga", 0.8342, 0.1648, 1.0], ["N", 0.1694, 0.6668, 0.0141], ["N", 0.3406, 0.001, 0.0139], ["N", 0.1698, 0.167, 0.0147], ["N", 0.3299, 0.4968, 0.0135], ["N", 0.5024, 0.8315, 0.0117], ["N", 0.5005, 0.3325, 0.0153], ["N", 0.6684, 0.6666, 0.0136], ["N", 0.8336, 0.9967, 0.0143], ["N", 0.6676, 0.1653, 0.0136], ["N", 0.8363, 0.5023, 0.0152], ["N", 0.0055, 0.8327, 0.0149], ["N", 0.0013, 0.332, 0.0136], ["Ga", 0.1677, 0.6665, 0.0567], ["Ga", 0.3353, 0.0003, 0.0567], ["Ga", 0.1697, 0.1695, 0.0581], ["Ga", 0.3329, 0.5003, 0.0565], ["Ga", 0.5, 0.8331, 0.0554], ["Ga", 0.5003, 0.3336, 0.0575], ["Ga", 0.6667, 0.6671, 0.0565], ["Ga", 0.8305, 0.9991, 0.0578], ["Ga", 0.6658, 0.1657, 0.0566], ["Ga", 0.8339, 0.5001, 0.0575], ["Ga", 0.0007, 0.8308, 0.0584], ["Ga", 0.0005, 0.3334, 0.0566], ["N", 0.0, 0.5, 0.0711], ["N", 0.1667, 0.8333, 0.0711], ["N", 0.0, 0.0, 0.0711], ["N", 0.1667, 0.3333, 0.0711], ["N", 0.3333, 0.6667, 0.0711], ["N", 0.3333, 0.1667, 0.0711], ["N", 0.5, 0.5, 0.0711], ["N", 0.6667, 0.8333, 0.0711], ["N", 0.5, 0.0, 0.0711], ["N", 0.6667, 0.3333, 0.0711], ["N", 0.8333, 0.6667, 0.0711], ["N", 0.8333, 0.1667, 0.0711], ["Ga", 0.0, 0.5, 0.1142], ["Ga", 0.1667, 0.8333, 0.1142], ["Ga", 0.0, 0.0, 0.1142], ["Ga", 0.1667, 0.3333, 0.1142], ["Ga", 0.3333, 0.6667, 0.1142], ["Ga", 0.3333, 0.1667, 0.1142], ["Ga", 0.5, 0.5, 0.1142], ["Ga", 0.6667, 0.8333, 0.1142], ["Ga", 0.5, 0.0, 0.1142], ["Ga", 0.6667, 0.3333, 0.1142], ["Ga", 0.8333, 0.6667, 0.1142], ["Ga", 0.8333, 0.1667, 0.1142], ["N", 0.1667, 0.6667, 0.1282], ["N", 0.3333, 1.0, 0.1282], ["N", 0.1667, 0.1667, 0.1282], ["N", 0.3333, 0.5, 0.1282], ["N", 0.5, 0.8333, 0.1282], ["N", 0.5, 0.3333, 0.1282], ["N", 0.6667, 0.6667, 0.1282], ["N", 0.8333, 1.0, 0.1282], ["N", 0.6667, 0.1667, 0.1282], ["N", 0.8333, 0.5, 0.1282], ["N", 0.0, 0.8333, 0.1282], ["N", 1.0, 0.3333, 0.1282], ["Ga", 0.1667, 0.6667, 0.1712], ["Ga", 0.3333, 1.0, 0.1712], ["Ga", 0.1667, 0.1667, 0.1712], ["Ga", 0.3333, 0.5, 0.1712], ["Ga", 0.5, 0.8333, 0.1712], ["Ga", 0.5, 0.3333, 0.1712], ["Ga", 0.6667, 0.6667, 0.1712], ["Ga", 0.8333, 1.0, 0.1712], ["Ga", 0.6667, 0.1667, 0.1712], ["Ga", 0.8333, 0.5, 0.1712], ["Ga", 0.0, 0.8333, 0.1712], ["Ga", 1.0, 0.3333, 0.1712], ["N", 0.0, 0.5, 0.1853], ["N", 0.1667, 0.8333, 0.1853], ["N", 0.0, 0.0, 0.1853], ["N", 0.1667, 0.3333, 0.1853], ["N", 0.3333, 0.6667, 0.1853], ["N", 0.3333, 0.1667, 0.1853], ["N", 0.5, 0.5, 0.1853], ["N", 0.6667, 0.8333, 0.1853], ["N", 0.5, 0.0, 0.1853], ["N", 0.6667, 0.3333, 0.1853], ["N", 0.8333, 0.6667, 0.1853], ["N", 0.8333, 0.1667, 0.1853], ["Ga", 0.0, 0.5, 0.2283], ["Ga", 0.1667, 0.8333, 0.2283], ["Ga", 0.0, 0.0, 0.2283], ["Ga", 0.1667, 0.3333, 0.2283], ["Ga", 0.3333, 0.6667, 0.2283], ["Ga", 0.3333, 0.1667, 0.2283], ["Ga", 0.5, 0.5, 0.2283], ["Ga", 0.6667, 0.8333, 0.2283], ["Ga", 0.5, 0.0, 0.2283], ["Ga", 0.6667, 0.3333, 0.2283], ["Ga", 0.8333, 0.6667, 0.2283], ["Ga", 0.8333, 0.1667, 0.2283], ["N", 0.1667, 0.6667, 0.2424], ["N", 0.3333, 1.0, 0.2424], ["N", 0.1667, 0.1667, 0.2424], ["N", 0.3333, 0.5, 0.2424], ["N", 0.5, 0.8333, 0.2424], ["N", 0.5, 0.3333, 0.2424], ["N", 0.6667, 0.6667, 0.2424], ["N", 0.8333, 1.0, 0.2424], ["N", 0.6667, 0.1667, 0.2424], ["N", 0.8333, 0.5, 0.2424], ["N", 0.0, 0.8333, 0.2424], ["N", 1.0, 0.3333, 0.2424], ["H", 0.3333, 1.0, 0.2648], ["H", 0.1667, 0.1667, 0.2648], ["H", 0.3333, 0.5, 0.2648], ["H", 0.5, 0.8333, 0.2648], ["H", 0.6667, 0.6667, 0.2648], ["H", 0.6667, 0.1667, 0.2648], ["H", 0.8333, 0.5, 0.2648], ["H", 0.0, 0.8333, 0.2648], ["H", 1.0, 0.3333, 0.2648], ["O", 0.6834, 0.9891, 0.7678], ["O", 0.538, 0.7341, 0.8877], ["Lu", 0.4795, 0.5253, 0.8662], ["Lu", 0.3538, 0.3407, 0.7434], ["O", 0.7694, 0.5229, 0.7797], ["Lu", 0.7371, 0.8363, 0.8648], ["O", 0.3941, 0.8693, 0.9], ["Y", 0.4159, 0.6579, 0.8049], ["O", 0.1671, 0.7031, 0.7161], ["O", 0.1787, 0.1315, 0.9098], ["O", 0.9505, 0.2696, 0.9111], ["Lu", 0.157, 0.1615, 0.6791], ["O", 0.0188, 0.3623, 0.7239], ["O", 0.9972, 0.5088, 0.6569], ["O", 0.8145, 0.5149, 0.716], ["O", 0.0079, 0.5143, 0.9602], ["O", 0.1497, 0.3239, 0.6573], ["O", 0.3221, 0.1645, 0.6572], ["O", 0.682, 0.355, 0.9618], ["Lu", 0.1957, 0.7685, 0.8056], ["O", 0.3664, 0.9898, 0.716], ["O", 0.9282, 0.8788, 0.8381], ["O", 0.5287, 0.4471, 0.9037], ["O", 0.3421, 0.6715, 0.6574], ["O", 0.7028, 0.9933, 0.8451], ["Lu", 0.663, 0.4987, 0.6815], ["O", 0.8309, 0.1468, 0.9603], ["Lu", 0.8063, 0.6754, 0.7431], ["Lu", 0.7819, 0.6683, 0.8158], ["Y", 0.3277, 0.011, 0.9285], ["O", 0.5178, 0.3486, 0.7137], ["O", 0.7424, 0.6252, 0.8637], ["O", 0.6005, 0.6863, 0.8259], ["Lu", 0.8709, 0.1639, 0.7444], ["O", 0.171, 0.1716, 0.8281], ["O", 0.6758, 0.6774, 0.7092], ["O", 0.458, 0.264, 0.7713], ["Lu", 0.0237, 0.6881, 0.9367], ["Lu", 0.5012, 0.941, 0.7452], ["O", 0.5054, 0.3628, 0.8435], ["O", 0.5014, 0.1989, 0.9126], ["Y", 0.1777, 0.9418, 0.7367], ["Lu", 0.6167, 0.3435, 0.88], ["O", 0.648, 0.3281, 0.6572], ["Lu", 0.9959, 0.6569, 0.6865], ["Lu", 0.6767, 0.5207, 0.9394], ["O", 0.8273, 0.1842, 0.6545], ["O", 0.8721, 0.0489, 0.7051], ["Lu", 0.3421, 0.3238, 0.9309], ["Y", 0.016, 0.9967, 0.7984], ["Lu", 0.9406, 0.6397, 0.8743], ["Y", 0.1318, 0.4628, 0.9309], ["Y", 0.3887, 0.1812, 0.8168], ["Y", 0.1995, 0.5513, 0.7436], ["Lu", 0.1406, 0.3398, 0.8124], ["Lu", 0.8464, 0.8566, 0.6837], ["Lu", 0.9074, 0.4532, 0.802], ["O", 0.3484, 0.7716, 0.7718], ["Lu", 0.3006, 0.6611, 0.8771], ["O", 0.1561, 0.8179, 0.6581], ["Lu", 0.4867, 0.9932, 0.8597], ["O", 0.655, 0.1496, 0.719], ["O", 0.4915, 0.482, 0.961], ["O", 0.9797, 0.6441, 0.8276], ["O", 0.5025, 0.835, 0.7078], ["O", 0.1039, 0.6036, 0.8973], ["O", 0.4926, 0.0033, 0.6574], ["O", 0.5136, 0.0032, 0.955], ["O", 0.3493, 0.7849, 0.8359], ["O", 0.8562, 0.6845, 0.9601], ["O", 0.2969, 0.4813, 0.9008], ["Lu", 0.9917, 0.3423, 0.6781], ["O", 0.0466, 0.8258, 0.8978], ["O", 0.1543, 0.3021, 0.9575], ["O", 0.3253, 0.6525, 0.9568], ["O", 0.9761, 0.8166, 0.7153], ["O", 0.6814, 0.8371, 0.9563], ["O", 0.6821, 0.181, 0.8813], ["O", 0.5448, 0.1077, 0.8172], ["O", 0.3062, 0.0258, 0.8552], ["O", 0.1113, 0.5492, 0.7893], ["O", 0.1818, 0.9401, 0.785], ["Y", 0.4829, 0.1699, 0.6853], ["O", 0.2974, 0.514, 0.8402], ["Lu", 0.3224, 0.8224, 0.682], ["Lu", 0.8638, 0.1813, 0.8702], ["O", 0.0061, 0.9957, 0.6553], ["O", 0.182, 0.847, 0.96], ["O", 0.6716, 0.8393, 0.658], ["O", 0.8383, 0.6747, 0.6582], ["Lu", 0.7289, 0.1087, 0.8057], ["Lu", 0.4789, 0.6431, 0.687], ["Lu", 0.5019, 0.8047, 0.9338], ["O", 0.3392, 0.5019, 0.7185], ["O", 0.8989, 0.016, 0.8881], ["O", 0.8045, 0.4822, 0.9061], ["O", 0.9857, 0.1666, 0.7828], ["O", 0.2975, 0.4504, 0.7785], ["Lu", 0.1112, 0.0129, 0.8708], ["O", 0.3271, 0.1613, 0.9606], ["Y", 0.6607, 0.3318, 0.7485], ["O", 0.5078, 0.5128, 0.6567], ["Y", 0.6798, 0.0204, 0.6823], ["Y", 0.9745, 0.1066, 0.9322], ["Y", 0.7061, 0.2138, 0.9335], ["O", 0.9261, 0.3026, 0.8304], ["O", 0.8518, 0.8084, 0.7787], ["O", 0.2016, 0.1446, 0.7243], ["O", 0.7978, 0.2798, 0.7736]]}, "structure_after_r2scan": {"lattice_angstrom": [[9.567, 5.524, 0.0], [-9.567, 5.524, 0.0], [0.0, 0.0, 45.5]], "sites_fractional": [["Ga", 0.9987, 0.505, 0.6161], ["Ga", 0.1637, 0.8343, 0.6179], ["Ga", 0.9995, 0.0014, 0.6156], ["Ga", 0.1658, 0.3375, 0.6159], ["Ga", 0.3326, 0.6673, 0.617], ["Ga", 0.3332, 0.1686, 0.6159], ["Ga", 0.4986, 0.5013, 0.6167], ["Ga", 0.6653, 0.8343, 0.6173], ["Ga", 0.4977, 0.0014, 0.6165], ["Ga", 0.6647, 0.333, 0.6172], ["Ga", 0.8332, 0.6699, 0.6169], ["Ga", 0.8323, 0.1696, 0.6152], ["N", 0.1669, 0.6695, 0.6027], ["N", 0.3307, 0.0001, 0.6029], ["N", 0.1663, 0.1699, 0.6025], ["N", 0.3327, 0.5017, 0.6025], ["N", 0.4999, 0.8355, 0.6029], ["N", 0.4992, 0.335, 0.6024], ["N", 0.6666, 0.6692, 0.6028], ["N", 0.8321, 0.0014, 0.6025], ["N", 0.664, 0.1673, 0.6023], ["N", 0.8303, 0.5017, 0.6028], ["N", 0.9993, 0.8345, 0.6025], ["N", 0.9995, 0.3377, 0.6022], ["Ga", 0.1671, 0.6673, 0.5599], ["Ga", 0.3328, 0.9996, 0.5599], ["Ga", 0.1668, 0.1673, 0.5596], ["Ga", 0.3335, 0.5005, 0.5597], ["Ga", 0.5002, 0.8337, 0.56], ["Ga", 0.5001, 0.3338, 0.5598], ["Ga", 0.6669, 0.6672, 0.5599], ["Ga", 0.8328, 0.9997, 0.5597], ["Ga", 0.6659, 0.1668, 0.5596], ["Ga", 0.8326, 0.5002, 0.5599], ["Ga", 0.0001, 0.8331, 0.5597], ["Ga", 0.0002, 0.3342, 0.5595], ["N", 0.0, 0.5, 0.5455], ["N", 0.1667, 0.8333, 0.5455], ["N", 0.0, 0.0, 0.5455], ["N", 0.1667, 0.3333, 0.5455], ["N", 0.3333, 0.6667, 0.5455], ["N", 0.3333, 0.1667, 0.5455], ["N", 0.5, 0.5, 0.5455], ["N", 0.6667, 0.8333, 0.5455], ["N", 0.5, 0.0, 0.5455], ["N", 0.6667, 0.3333, 0.5455], ["N", 0.8333, 0.6667, 0.5455], ["N", 0.8333, 0.1667, 0.5455], ["Ga", 0.0, 0.5, 0.5025], ["Ga", 0.1667, 0.8333, 0.5025], ["Ga", 0.0, 0.0, 0.5025], ["Ga", 0.1667, 0.3333, 0.5025], ["Ga", 0.3333, 0.6667, 0.5025], ["Ga", 0.3333, 0.1667, 0.5025], ["Ga", 0.5, 0.5, 0.5025], ["Ga", 0.6667, 0.8333, 0.5025], ["Ga", 0.5, 0.0, 0.5025], ["Ga", 0.6667, 0.3333, 0.5025], ["Ga", 0.8333, 0.6667, 0.5025], ["Ga", 0.8333, 0.1667, 0.5025], ["N", 0.1667, 0.6667, 0.4884], ["N", 0.3333, 1.0, 0.4884], ["N", 0.1667, 0.1667, 0.4884], ["N", 0.3333, 0.5, 0.4884], ["N", 0.5, 0.8333, 0.4884], ["N", 0.5, 0.3333, 0.4884], ["N", 0.6667, 0.6667, 0.4884], ["N", 0.8333, 1.0, 0.4884], ["N", 0.6667, 0.1667, 0.4884], ["N", 0.8333, 0.5, 0.4884], ["N", 0.0, 0.8333, 0.4884], ["N", 1.0, 0.3333, 0.4884], ["Ga", 0.1667, 0.6667, 0.4454], ["Ga", 0.3333, 1.0, 0.4454], ["Ga", 0.1667, 0.1667, 0.4454], ["Ga", 0.3333, 0.5, 0.4454], ["Ga", 0.5, 0.8333, 0.4454], ["Ga", 0.5, 0.3333, 0.4454], ["Ga", 0.6667, 0.6667, 0.4454], ["Ga", 0.8333, 1.0, 0.4454], ["Ga", 0.6667, 0.1667, 0.4454], ["Ga", 0.8333, 0.5, 0.4454], ["Ga", 0.0, 0.8333, 0.4454], ["Ga", 1.0, 0.3333, 0.4454], ["N", 0.0, 0.5, 0.4313], ["N", 0.1667, 0.8333, 0.4313], ["N", 0.0, 0.0, 0.4313], ["N", 0.1667, 0.3333, 0.4313], ["N", 0.3333, 0.6667, 0.4313], ["N", 0.3333, 0.1667, 0.4313], ["N", 0.5, 0.5, 0.4313], ["N", 0.6667, 0.8333, 0.4313], ["N", 0.5, 0.0, 0.4313], ["N", 0.6667, 0.3333, 0.4313], ["N", 0.8333, 0.6667, 0.4313], ["N", 0.8333, 0.1667, 0.4313], ["Ga", 0.0, 0.5, 0.3883], ["Ga", 0.1667, 0.8333, 0.3883], ["Ga", 0.0, 0.0, 0.3883], ["Ga", 0.1667, 0.3333, 0.3883], ["Ga", 0.3333, 0.6667, 0.3883], ["Ga", 0.3333, 0.1667, 0.3883], ["Ga", 0.5, 0.5, 0.3883], ["Ga", 0.6667, 0.8333, 0.3883], ["Ga", 0.5, 0.0, 0.3883], ["Ga", 0.6667, 0.3333, 0.3883], ["Ga", 0.8333, 0.6667, 0.3883], ["Ga", 0.8333, 0.1667, 0.3883], ["N", 0.1667, 0.6667, 0.3743], ["N", 0.3333, 1.0, 0.3743], ["N", 0.1667, 0.1667, 0.3743], ["N", 0.3333, 0.5, 0.3743], ["N", 0.5, 0.8333, 0.3743], ["N", 0.5, 0.3333, 0.3743], ["N", 0.6667, 0.6667, 0.3743], ["N", 0.8333, 1.0, 0.3743], ["N", 0.6667, 0.1667, 0.3743], ["N", 0.8333, 0.5, 0.3743], ["N", 0.0, 0.8333, 0.3743], ["N", 1.0, 0.3333, 0.3743], ["H", 0.3333, 1.0, 0.3518], ["H", 0.1667, 0.1667, 0.3518], ["H", 0.3333, 0.5, 0.3518], ["H", 0.5, 0.8333, 0.3518], ["H", 0.6667, 0.6667, 0.3518], ["H", 0.6667, 0.1667, 0.3518], ["H", 0.8333, 0.5, 0.3518], ["H", 0.0, 0.8333, 0.3518], ["H", 1.0, 0.3333, 0.3518], ["Ga", 1.0, 0.5002, 0.0], ["Ga", 0.1737, 0.8366, 0.0], ["Ga", 0.0026, 0.9989, 0.0092], ["Ga", 0.1674, 0.3308, 0.9991], ["Ga", 0.3347, 0.6662, 0.9989], ["Ga", 0.3402, 0.168, 0.9995], ["Ga", 0.4966, 0.498, 0.9999], ["Ga", 0.6724, 0.8324, 0.9974], ["Ga", 0.5054, 0.9995, 0.9984], ["Ga", 0.6656, 0.3365, 0.0005], ["Ga", 0.8364, 0.6685, 0.001], ["Ga", 0.8342, 0.1674, 0.9999], ["N", 0.1684, 0.6672, 0.0137], ["N", 0.3395, 0.0013, 0.014], ["N", 0.171, 0.167, 0.0143], ["N", 0.3305, 0.4981, 0.0139], ["N", 0.5044, 0.8322, 0.0131], ["N", 0.5, 0.3344, 0.0151], ["N", 0.6675, 0.6658, 0.0138], ["N", 0.8349, 1.0, 0.0145], ["N", 0.668, 0.1684, 0.0136], ["N", 0.8357, 0.5014, 0.0147], ["N", 0.0049, 0.8332, 0.0152], ["N", 0.0027, 0.3339, 0.0138], ["Ga", 0.1672, 0.6664, 0.0565], ["Ga", 0.335, 0.0005, 0.0566], ["Ga", 0.17, 0.1696, 0.0578], ["Ga", 0.3332, 0.5003, 0.0566], ["Ga", 0.5003, 0.8332, 0.056], ["Ga", 0.5005, 0.334, 0.0572], ["Ga", 0.6661, 0.6666, 0.0565], ["Ga", 0.8306, 0.9997, 0.0578], ["Ga", 0.666, 0.1667, 0.0565], ["Ga", 0.8336, 0.4996, 0.0571], ["Ga", 0.0007, 0.8309, 0.0583], ["Ga", 0.0007, 0.3339, 0.0566], ["N", 0.0, 0.5, 0.0711], ["N", 0.1667, 0.8333, 0.0711], ["N", 0.0, 0.0, 0.0711], ["N", 0.1667, 0.3333, 0.0711], ["N", 0.3333, 0.6667, 0.0711], ["N", 0.3333, 0.1667, 0.0711], ["N", 0.5, 0.5, 0.0711], ["N", 0.6667, 0.8333, 0.0711], ["N", 0.5, 0.0, 0.0711], ["N", 0.6667, 0.3333, 0.0711], ["N", 0.8333, 0.6667, 0.0711], ["N", 0.8333, 0.1667, 0.0711], ["Ga", 0.0, 0.5, 0.1142], ["Ga", 0.1667, 0.8333, 0.1142], ["Ga", 0.0, 0.0, 0.1142], ["Ga", 0.1667, 0.3333, 0.1142], ["Ga", 0.3333, 0.6667, 0.1142], ["Ga", 0.3333, 0.1667, 0.1142], ["Ga", 0.5, 0.5, 0.1142], ["Ga", 0.6667, 0.8333, 0.1142], ["Ga", 0.5, 0.0, 0.1142], ["Ga", 0.6667, 0.3333, 0.1142], ["Ga", 0.8333, 0.6667, 0.1142], ["Ga", 0.8333, 0.1667, 0.1142], ["N", 0.1667, 0.6667, 0.1282], ["N", 0.3333, 1.0, 0.1282], ["N", 0.1667, 0.1667, 0.1282], ["N", 0.3333, 0.5, 0.1282], ["N", 0.5, 0.8333, 0.1282], ["N", 0.5, 0.3333, 0.1282], ["N", 0.6667, 0.6667, 0.1282], ["N", 0.8333, 1.0, 0.1282], ["N", 0.6667, 0.1667, 0.1282], ["N", 0.8333, 0.5, 0.1282], ["N", 0.0, 0.8333, 0.1282], ["N", 1.0, 0.3333, 0.1282], ["Ga", 0.1667, 0.6667, 0.1712], ["Ga", 0.3333, 1.0, 0.1712], ["Ga", 0.1667, 0.1667, 0.1712], ["Ga", 0.3333, 0.5, 0.1712], ["Ga", 0.5, 0.8333, 0.1712], ["Ga", 0.5, 0.3333, 0.1712], ["Ga", 0.6667, 0.6667, 0.1712], ["Ga", 0.8333, 1.0, 0.1712], ["Ga", 0.6667, 0.1667, 0.1712], ["Ga", 0.8333, 0.5, 0.1712], ["Ga", 0.0, 0.8333, 0.1712], ["Ga", 1.0, 0.3333, 0.1712], ["N", 0.0, 0.5, 0.1853], ["N", 0.1667, 0.8333, 0.1853], ["N", 0.0, 0.0, 0.1853], ["N", 0.1667, 0.3333, 0.1853], ["N", 0.3333, 0.6667, 0.1853], ["N", 0.3333, 0.1667, 0.1853], ["N", 0.5, 0.5, 0.1853], ["N", 0.6667, 0.8333, 0.1853], ["N", 0.5, 0.0, 0.1853], ["N", 0.6667, 0.3333, 0.1853], ["N", 0.8333, 0.6667, 0.1853], ["N", 0.8333, 0.1667, 0.1853], ["Ga", 0.0, 0.5, 0.2283], ["Ga", 0.1667, 0.8333, 0.2283], ["Ga", 0.0, 0.0, 0.2283], ["Ga", 0.1667, 0.3333, 0.2283], ["Ga", 0.3333, 0.6667, 0.2283], ["Ga", 0.3333, 0.1667, 0.2283], ["Ga", 0.5, 0.5, 0.2283], ["Ga", 0.6667, 0.8333, 0.2283], ["Ga", 0.5, 0.0, 0.2283], ["Ga", 0.6667, 0.3333, 0.2283], ["Ga", 0.8333, 0.6667, 0.2283], ["Ga", 0.8333, 0.1667, 0.2283], ["N", 0.1667, 0.6667, 0.2424], ["N", 0.3333, 1.0, 0.2424], ["N", 0.1667, 0.1667, 0.2424], ["N", 0.3333, 0.5, 0.2424], ["N", 0.5, 0.8333, 0.2424], ["N", 0.5, 0.3333, 0.2424], ["N", 0.6667, 0.6667, 0.2424], ["N", 0.8333, 1.0, 0.2424], ["N", 0.6667, 0.1667, 0.2424], ["N", 0.8333, 0.5, 0.2424], ["N", 0.0, 0.8333, 0.2424], ["N", 1.0, 0.3333, 0.2424], ["H", 0.3333, 1.0, 0.2648], ["H", 0.1667, 0.1667, 0.2648], ["H", 0.3333, 0.5, 0.2648], ["H", 0.5, 0.8333, 0.2648], ["H", 0.6667, 0.6667, 0.2648], ["H", 0.6667, 0.1667, 0.2648], ["H", 0.8333, 0.5, 0.2648], ["H", 0.0, 0.8333, 0.2648], ["H", 1.0, 0.3333, 0.2648], ["O", 0.6639, 0.0013, 0.7734], ["O", 0.5449, 0.7306, 0.8909], ["Lu", 0.4623, 0.5157, 0.867], ["Lu", 0.358, 0.3465, 0.7433], ["O", 0.7708, 0.5312, 0.779], ["Lu", 0.7199, 0.8555, 0.8637], ["O", 0.3936, 0.863, 0.9021], ["Y", 0.4089, 0.6632, 0.8058], ["O", 0.1647, 0.6889, 0.7144], ["O", 0.1616, 0.1287, 0.9105], ["O", 0.9792, 0.2902, 0.911], ["Lu", 0.1659, 0.1726, 0.678], ["O", 0.0095, 0.3551, 0.7246], ["O", 0.992, 0.509, 0.6568], ["O", 0.8154, 0.519, 0.7159], ["O", 0.9947, 0.4996, 0.9589], ["O", 0.1517, 0.3322, 0.657], ["O", 0.3264, 0.1672, 0.6568], ["O", 0.6699, 0.3609, 0.9606], ["Lu", 0.2107, 0.8161, 0.8107], ["O", 0.3591, 0.9885, 0.7165], ["O", 0.9023, 0.8679, 0.8402], ["O", 0.5311, 0.4317, 0.9025], ["O", 0.3427, 0.6733, 0.6572], ["O", 0.6859, 0.0129, 0.8489], ["Lu", 0.6634, 0.5, 0.6813], ["O", 0.8402, 0.1656, 0.9602], ["Lu", 0.8057, 0.6813, 0.743], ["Lu", 0.7739, 0.6666, 0.816], ["Y", 0.3499, 0.0092, 0.9324], ["O", 0.5186, 0.3512, 0.7136], ["O", 0.7488, 0.5369, 0.8528], ["O", 0.5941, 0.6821, 0.8304], ["Lu", 0.8594, 0.1624, 0.7465], ["O", 0.1467, 0.1656, 0.8312], ["O", 0.6722, 0.6769, 0.7092], ["O", 0.4572, 0.2588, 0.771], ["Lu", 0.0156, 0.6894, 0.9352], ["Lu", 0.4916, 0.9392, 0.7457], ["O", 0.4565, 0.3502, 0.8442], ["O", 0.4371, 0.1392, 0.8939], ["Y", 0.1757, 0.9585, 0.7372], ["Lu", 0.6054, 0.3317, 0.8725], ["O", 0.6486, 0.3274, 0.6575], ["Lu", 0.9955, 0.6592, 0.6869], ["Lu", 0.6725, 0.5332, 0.9385], ["O", 0.8311, 0.1813, 0.6555], ["O", 0.8516, 0.0328, 0.7091], ["Lu", 0.3381, 0.3157, 0.9291], ["Y", 0.0004, 0.9978, 0.8001], ["Lu", 0.9517, 0.6301, 0.8721], ["Y", 0.1574, 0.4783, 0.9329], ["Y", 0.3662, 0.1817, 0.8154], ["Y", 0.1904, 0.5438, 0.7439], ["Lu", 0.1345, 0.3468, 0.8116], ["Lu", 0.846, 0.8602, 0.6843], ["Lu", 0.913, 0.4687, 0.8031], ["O", 0.3392, 0.7823, 0.7744], ["Lu", 0.3059, 0.6668, 0.8775], ["O", 0.1562, 0.8211, 0.6583], ["Lu", 0.4624, 0.0027, 0.864], ["O", 0.6503, 0.15, 0.7199], ["O", 0.4838, 0.4856, 0.96], ["O", 0.006, 0.6721, 0.8252], ["O", 0.4994, 0.8332, 0.7088], ["O", 0.1108, 0.6046, 0.8979], ["O", 0.4921, 0.0042, 0.6579], ["O", 0.5046, 0.9857, 0.9579], ["O", 0.3613, 0.7949, 0.8379], ["O", 0.8558, 0.6871, 0.9611], ["O", 0.3035, 0.4805, 0.9013], ["Lu", 0.9914, 0.3464, 0.6785], ["O", 0.0276, 0.8149, 0.896], ["O", 0.1608, 0.3051, 0.9583], ["O", 0.332, 0.6588, 0.9583], ["O", 0.9784, 0.8208, 0.7156], ["O", 0.6921, 0.843, 0.9577], ["O", 0.7131, 0.2217, 0.8893], ["O", 0.5568, 0.1671, 0.8298], ["O", 0.2611, 0.9789, 0.844], ["O", 0.1086, 0.5221, 0.7896], ["O", 0.1791, 0.9676, 0.7846], ["Y", 0.4832, 0.1701, 0.686], ["O", 0.291, 0.5187, 0.8409], ["Lu", 0.3203, 0.8214, 0.6822], ["Lu", 0.8695, 0.1956, 0.8718], ["O", 0.006, 0.0046, 0.6562], ["O", 0.1751, 0.8472, 0.9599], ["O", 0.6708, 0.8412, 0.6584], ["O", 0.838, 0.6779, 0.6583], ["Lu", 0.7106, 0.1324, 0.8097], ["Lu", 0.4761, 0.6424, 0.6873], ["Lu", 0.512, 0.8102, 0.9353], ["O", 0.3339, 0.4997, 0.7182], ["O", 0.8898, 0.02, 0.8887], ["O", 0.8253, 0.5108, 0.9106], ["O", 0.9887, 0.1725, 0.7822], ["O", 0.3081, 0.4533, 0.7794], ["Lu", 0.0964, 0.0081, 0.8713], ["O", 0.3469, 0.1706, 0.9598], ["Y", 0.6645, 0.3392, 0.7482], ["O", 0.5061, 0.5123, 0.6568], ["Y", 0.6773, 0.0201, 0.6834], ["Y", 0.9734, 0.1106, 0.9324], ["Y", 0.8006, 0.3104, 0.9333], ["O", 0.9186, 0.3096, 0.8312], ["O", 0.8424, 0.8126, 0.7787], ["O", 0.2034, 0.1562, 0.7234], ["O", 0.7952, 0.2891, 0.7753]]}, "definitions": "The barrier for holes is the channel's valence edge less the insulator's, and that for electrons is the insulator's conduction edge less the channel's. By our own rule, the glass's valence edge passes over one filled level for every 20 anions, which in oxides usually puts it 0.2 to 0.7 eV under the highest, and with nitrogen can put it further. Its conduction edge passes over up to as many empty levels that are spread over fewer than ten atoms.", "run_times": ["r²SCAN and HSE06 on the channel's crystal (4 atoms): 11 s on 16 vCPUs (Intel Xeon).", "melt, quench and vibrations of the glass with PET-MAD, 6 runs (100 atoms): 1,653 to 2,223 s each on 4 vCPUs (AMD EPYC).", "r²SCAN relaxation of the glass in the DFT code, 6 runs (100 atoms): 306 to 898 s each on 16 vCPUs (AMD EPYC, Intel Xeon).", "levels of the glass in the DFT code, once with HSE06 and twice with dielectric-dependent PBE0, 6 runs (100 atoms): 467 to 978 s each on 16 vCPUs (AMD EPYC, Intel Xeon).", "melt and quench of the insulator on the channel with PET-MAD, 10 runs (277 atoms): 701 to 1,663 s each on 16 vCPUs (AMD EPYC, Intel Xeon).", "r²SCAN relaxation of the stack in the DFT code, 10 runs (367 atoms): 334 to 920 s each on 16 vCPUs (AMD EPYC, Intel Xeon)."]}